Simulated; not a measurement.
{"material": "amorphous SiO₂/largely crystalline HfO₂ with an oxide layer of Li, at 3.6×10¹⁴ cations/cm²", "family": "thinner and thicker dipole layers between amorphous silica and largely crystalline hafnia", "design": {"dopant": "Li", "codopant": null, "share": 50, "cations": 4}, "added_cations_1e14_per_cm2": {"Li": 3.63}, "method": "Learned potentials made this structure. NEP89 quenched the two films, and PET-MAD relaxed them, and then, with every mass set to 25 u, melted the middle of the stack at 5000 K, held it at 3200 K for 4.5 ps, cooled it to 1400 K in 9 ps and then to 100 K, and relaxed it. r²SCAN at 500 eV (PAW, Γ point, dipole correction) then relaxed it for up to 12 steps, towards 0.12 eV/Å. Atoms tagged 0 stayed where the potentials put them, and those tagged 2 moved as one body. The undoped stacks' and crystalline oxides' values were calculated beforehand in the DFT code, with the same PAW files. A threshold shift is the vacuum step of a blank, which is the same stack with a layer of HfO₂, less this stack's. The blank's layer has as many cations as this one. What HSE06 adds to the blank is taken from a blank with eight. No cell was tested for whether bonds still join the silica to the hafnia.", "check_against_measurements": "At this dose the method failed its check. With La, Al and Y, mean shifts from the blank were 0.165 V off, where predicting no shift gives 0.166, though the three came out in the measured order. From the stack with no layer, which wasn't the check's zero, they were 0.05 V off. The measured values were interpolated or scaled from other doses, and the other elements and quantities are unchecked at this one. No measured shift was compared for Li.", "limits": "There is no silicon channel, gate metal or fixed charge, and the layer was put at the interface by hand. The potentials have no explicit long-range electrostatics. PET-MAD's energies favour large dipoles more than r²SCAN's do, so it probably exaggerates differences between layers. The slab's free faces can set its gap. The melt's height is fixed by an assumed volume for each oxide, which the added thickness mostly repeats.", "note": "This is one small glass. Its step scatters from glass to glass by 0.6 to 1.2 V, depending on the layer, so only the mean of many is a prediction. A state's shares are as the DFT code divides it among the atoms, and another division would give other shares.", "zero_of_the_shifts": "The blank only adds HfO₂ to HfO₂, which should shift nothing, yet its vacuum step lies 0.21 ± 0.05 V from that of the stack with no layer, for an unknown cause. So the zero of these shifts is unsure by about that much, and those from the blank were mostly more negative than the measured ones.", "threshold_shift_of_all_cells_V": {"mean": -0.721, "standard_error": 0.085, "cells": 127, "mean_from_the_stack_with_no_layer": -0.509}, "r2SCAN": {"vacuum_step_hafnia_less_silica_eV": -2.173, "slab_gap_eV": 4.12, "highest_filled_state_shares": {"O": 0.96, "Si": 0.04, "Hf": 0.0, "Li": 0.0}, "lowest_empty_state_shares": {"O": 0.39, "Si": 0.0, "Hf": 0.61, "Li": 0.0}, "threshold_shift_V": 0.95, "largest_force_left_eV_per_angstrom": 0.082, "dopants": {"Li": {"effective_coordination_number": 3.14, "oxygen_bond_angstrom": 1.964, "share_of_its_oxygens_on_Si": 0.43, "share_of_its_oxygens_on_Hf": 0.86}}, "Si_O_Si_bridges": 41, "oxygens_on_one_Si": 14, "O_O_bonds": 0}, "structure_from_the_learned_potentials": {"cell_angstrom": [10.5, 10.5, 27.0], "elements": "O O Si O Si O Si O O O O Si O Si O O Si O O O O O O Si O O O O Si O O O Si Si Si O O Si O O Si O Si O O Si Si O O Si O Si Si O Si Si O O O O O O O O O O O Si O O Si Si Hf O O Hf O Hf Hf O O O O O O Hf O Hf O O O O O Hf Hf O Hf Hf O O Hf Hf O O Hf Hf Hf O O Hf O Hf O O O O O O Hf Hf O O O Hf O Hf O O O O O O O O O O O O Hf O O O Hf Hf Li O Li Li O Li", "tags": "111000110001001010101111110011110111101001001100010100001011100110110101222222112212222211212222122111211211212111222212121211211121111121121121111111", "positions_angstrom": [[6.696, 3.013, 10.472], [2.58, 5.063, 9.945], [1.903, 4.665, 11.345], [10.055, 2.446, 8.971], [4.059, 4.326, 6.021], [10.076, 6.903, 7.813], [2.571, 6.089, 13.841], [6.803, 1.834, 12.969], [9.13, 8.247, 5.934], [6.52, 6.773, 7.776], [8.006, 0.011, 5.866], [5.422, 9.521, 10.768], [5.602, 4.932, 5.955], [1.937, 6.441, 5.713], [1.068, 7.562, 9.785], [5.473, 0.71, 6.604], [8.874, 6.729, 14.334], [7.048, 4.171, 8.008], [7.725, 6.609, 13.163], [9.766, 10.467, 7.719], [8.996, 0.239, 10.085], [5.514, 8.184, 9.829], [4.94, 0.329, 9.901], [3.596, 1.125, 9.431], [5.084, 4.884, 9.543], [9.633, 6.064, 11.572], [3.003, 5.303, 5.175], [2.064, 6.485, 7.338], [8.36, 9.407, 10.736], [7.636, 4.274, 12.6], [3.667, 2.728, 9.754], [2.404, 7.705, 14.434], [3.913, 1.186, 6.448], [8.135, 5.644, 11.846], [6.598, 4.37, 9.587], [3.02, 1.022, 12.4], [2.736, 3.691, 12.305], [9.46, 9.825, 6.229], [7.369, 5.566, 10.404], [7.665, 1.368, 8.061], [1.809, 9.397, 5.971], [8.147, 8.124, 9.719], [6.841, 5.403, 6.953], [6.835, 9.361, 7.98], [9.341, 8.896, 11.862], [10.339, 2.526, 10.654], [6.793, 7.977, 8.835], [0.389, 10.054, 5.445], [3.007, 0.001, 5.738], [2.855, 2.39, 13.268], [3.948, 2.685, 5.729], [3.686, 4.239, 9.104], [1.074, 7.456, 8.174], [0.328, 6.162, 5.408], [9.141, 1.09, 8.735], [9.542, 6.713, 6.286], [4.139, 6.315, 13.496], [3.537, 4.511, 7.502], [4.178, 2.599, 14.124], [6.915, 9.853, 11.306], [0.526, 3.946, 10.949], [3.166, 1.264, 7.893], [1.465, 8.93, 7.533], [0.686, 1.354, 11.349], [4.592, 9.129, 12.093], [2.218, 7.992, 5.209], [1.51, 9.332, 12.151], [7.478, 2.813, 11.896], [8.254, 5.712, 6.173], [2.438, 0.179, 10.025], [6.946, 0.243, 7.11], [1.865, 0.258, 11.529], [9.797, 8.989, 21.388], [2.793, 2.491, 19.819], [8.042, 4.895, 21.814], [8.046, 1.081, 20.299], [9.791, 2.494, 19.816], [4.544, 1.081, 20.302], [3.702, 10.29, 16.824], [6.899, 0.148, 15.602], [2.794, 7.739, 19.802], [1.045, 10.133, 21.82], [8.111, 1.242, 18.216], [8.048, 10.138, 21.82], [9.795, 5.212, 20.0], [6.296, 8.99, 21.392], [6.294, 10.466, 20.01], [1.047, 6.327, 20.282], [0.642, 4.153, 17.647], [10.273, 9.978, 15.144], [4.542, 10.137, 21.825], [8.379, 7.743, 15.496], [9.8, 7.74, 19.8], [2.796, 3.745, 21.4], [6.294, 3.748, 21.395], [8.043, 2.452, 21.771], [2.452, 3.103, 17.831], [9.793, 3.746, 21.398], [9.796, 10.466, 20.004], [1.896, 5.074, 14.821], [4.332, 8.423, 13.889], [9.6, 5.53, 17.118], [4.546, 2.45, 21.776], [1.889, 9.636, 16.483], [6.686, 7.575, 16.773], [1.045, 1.08, 20.298], [9.612, 2.478, 17.753], [8.201, 6.541, 18.101], [1.045, 7.691, 21.758], [6.624, 0.092, 17.546], [1.045, 4.889, 21.816], [0.709, 8.268, 15.485], [9.24, 5.343, 15.15], [0.918, 1.454, 18.077], [6.295, 5.213, 19.994], [8.048, 7.697, 21.753], [6.29, 2.492, 19.815], [2.797, 5.21, 20.002], [0.962, 1.011, 15.679], [8.046, 6.33, 20.28], [4.306, 10.305, 14.906], [4.546, 4.894, 21.816], [7.756, 9.061, 17.717], [2.795, 8.988, 21.39], [2.823, 1.713, 16.458], [5.752, 1.513, 14.604], [1.041, 2.446, 21.772], [10.31, 7.35, 13.846], [5.161, 8.959, 17.258], [1.487, 2.157, 14.129], [6.297, 7.742, 19.801], [5.826, 7.777, 14.911], [4.174, 3.989, 17.972], [9.974, 2.256, 15.841], [1.785, 6.044, 12.295], [8.979, 2.455, 11.494], [4.549, 7.696, 21.753], [4.723, 0.91, 18.165], [6.146, 3.932, 17.638], [2.795, 10.464, 20.006], [6.058, 5.662, 16.762], [6.151, 2.631, 16.195], [4.546, 6.328, 20.281], [0.384, 7.678, 11.645], [8.407, 9.684, 15.032], [0.252, 7.197, 17.07], [9.338, 8.25, 18.122], [5.876, 5.945, 14.143], [8.3, 3.984, 17.696], [0.459, 3.862, 14.657]]}, "structure_after_r2SCAN": {"cell_angstrom": [10.5, 10.5, 27.0], "elements": "O O Si O Si O Si O O O O Si O Si O O Si O O O O O O Si O O O O Si O O O Si Si Si O O Si O O Si O Si O O Si Si O O Si O Si Si O Si Si O O O O O O O O O O O Si O O Si Si Hf O O Hf O Hf Hf O O O O O O Hf O Hf O O O O O Hf Hf O Hf Hf O O Hf Hf O O Hf Hf Hf O O Hf O Hf O O O O O O Hf Hf O O O Hf O Hf O O O O O O O O O O O O Hf O O O Hf Hf Li O Li Li O Li", "tags": "111000110001001010101111110011110111101001001100010100001011100110110101222222112212222211212222122111211211212111222212121211211121111121121121111111", "positions_angstrom": [[6.731, 3.084, 10.466], [2.595, 5.162, 9.908], [1.896, 4.799, 11.304], [10.055, 2.446, 8.971], [4.059, 4.326, 6.021], [10.076, 6.903, 7.813], [2.585, 6.278, 13.846], [6.815, 1.946, 12.922], [9.13, 8.247, 5.934], [6.52, 6.773, 7.776], [8.006, 0.011, 5.866], [5.413, 9.573, 10.715], [5.602, 4.932, 5.955], [1.937, 6.441, 5.713], [1.076, 7.598, 9.784], [5.473, 0.71, 6.604], [8.86, 6.97, 14.268], [7.048, 4.171, 8.008], [7.709, 6.76, 13.114], [9.766, 10.467, 7.719], [8.978, 0.272, 10.094], [5.506, 8.208, 9.817], [4.988, 0.391, 9.838], [3.624, 1.178, 9.421], [5.097, 4.941, 9.548], [9.658, 6.154, 11.602], [3.003, 5.303, 5.175], [2.064, 6.485, 7.338], [8.336, 9.442, 10.729], [7.686, 4.378, 12.59], [3.674, 2.781, 9.739], [2.373, 7.892, 14.44], [3.913, 1.186, 6.448], [8.147, 5.752, 11.833], [6.612, 4.43, 9.579], [3.016, 1.153, 12.44], [2.768, 3.827, 12.218], [9.46, 9.825, 6.229], [7.396, 5.631, 10.381], [7.665, 1.368, 8.061], [1.809, 9.397, 5.971], [8.142, 8.15, 9.727], [6.841, 5.403, 6.953], [6.835, 9.361, 7.98], [9.332, 8.968, 11.859], [10.363, 2.604, 10.629], [6.793, 7.977, 8.835], [0.389, 10.054, 5.445], [3.007, 0.001, 5.738], [2.84, 2.569, 13.225], [3.948, 2.685, 5.729], [3.699, 4.296, 9.104], [1.074, 7.456, 8.174], [0.328, 6.162, 5.408], [9.141, 1.09, 8.735], [9.542, 6.713, 6.286], [4.139, 6.557, 13.502], [3.537, 4.511, 7.502], [4.146, 2.843, 14.086], [6.893, 9.875, 11.306], [0.538, 4.039, 10.9], [3.166, 1.264, 7.893], [1.465, 8.93, 7.533], [0.711, 1.433, 11.315], [4.516, 9.271, 12.017], [2.218, 7.992, 5.209], [1.517, 9.443, 12.194], [7.526, 2.923, 11.876], [8.254, 5.712, 6.173], [2.502, 0.226, 10.068], [6.946, 0.243, 7.11], [1.894, 0.36, 11.549], [9.745, 9.512, 21.27], [2.741, 3.015, 19.701], [7.99, 5.419, 21.697], [7.994, 1.605, 20.182], [9.74, 3.017, 19.698], [4.492, 1.605, 20.185], [3.647, 10.651, 16.766], [6.88, 0.457, 15.542], [2.742, 8.263, 19.685], [0.993, 10.657, 21.702], [8.047, 1.69, 18.107], [7.996, 10.661, 21.703], [9.744, 5.736, 19.882], [6.244, 9.514, 21.274], [6.242, 10.99, 19.892], [0.995, 6.851, 20.165], [0.574, 4.556, 17.555], [10.239, 10.272, 15.024], [4.49, 10.661, 21.707], [8.366, 8.036, 15.394], [9.748, 8.263, 19.682], [2.744, 4.268, 21.283], [6.243, 4.272, 21.278], [7.991, 2.975, 21.654], [2.406, 3.53, 17.649], [9.742, 4.27, 21.28], [9.745, 10.99, 19.886], [1.938, 5.234, 14.819], [4.262, 8.689, 13.844], [9.539, 5.927, 17.078], [4.494, 2.973, 21.658], [1.848, 9.955, 16.402], [6.658, 7.972, 16.678], [0.993, 1.604, 20.18], [9.566, 2.894, 17.63], [8.14, 6.978, 18.018], [0.993, 8.215, 21.64], [6.595, 0.464, 17.48], [0.994, 5.413, 21.698], [0.685, 8.576, 15.405], [9.218, 5.614, 15.127], [0.861, 1.882, 17.995], [6.243, 5.737, 19.877], [7.996, 8.221, 21.636], [6.238, 3.016, 19.698], [2.745, 5.734, 19.884], [0.883, 1.315, 15.603], [7.994, 6.854, 20.163], [4.271, 10.598, 14.866], [4.495, 5.418, 21.699], [7.751, 9.459, 17.615], [2.743, 9.512, 21.273], [2.75, 2.043, 16.375], [5.737, 1.794, 14.543], [0.989, 2.97, 21.655], [10.323, 7.549, 13.815], [5.129, 9.329, 17.203], [1.44, 2.398, 14.041], [6.245, 8.266, 19.684], [5.814, 8.151, 14.817], [4.13, 4.385, 17.818], [9.914, 2.584, 15.734], [1.798, 6.172, 12.288], [9.02, 2.532, 11.498], [4.497, 8.22, 21.636], [4.687, 1.33, 18.051], [6.107, 4.309, 17.5], [2.743, 10.988, 19.889], [6.048, 6.042, 16.614], [6.154, 3.004, 16.07], [4.494, 6.852, 20.163], [0.396, 7.791, 11.633], [8.361, 10.011, 14.813], [0.231, 7.565, 17.025], [9.322, 8.657, 17.978], [5.849, 6.25, 14.211], [8.246, 4.397, 17.636], [0.382, 4.142, 14.569]]}, "run_times": ["melt and quench of 2 cells with the learned potential PET-MAD, 64 runs (150 atoms): 2,123 to 4,184 s each on 4 vCPUs (AMD EPYC, Intel Xeon).", "r²SCAN relaxation, 127 runs (150 atoms): 63 to 584 s each on 16 vCPUs (AMD EPYC, Intel Xeon).", "HSE06 single point, 4 runs (150 atoms): 293 to 664 s each on 16 vCPUs (AMD EPYC)."]}